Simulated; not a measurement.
{"formula": "Fr2MoCl6", "space_group": "Fm-3m", "property": "relaxed structure and formation energy", "method": {"name": "r²SCAN+U+rVV10 (U = 2.7 eV on Mo)", "program": "dft", "known_error": "On oxides and halides with a U in our tests, it missed measured formation enthalpies by 0.03 eV per atom and volumes by 2% on average."}, "notes": ["A learned potential took the relaxation's first steps, and DFT finished it. No distortion of lower symmetry was looked for, except any that an order of spins or orbitals brings, so the crystal may be unstable against one.", "The values with spin–orbit coupling rest on a further run, with no atom moved and the spins started along c. All the others leave it out.", "The hull is built from a list of measured and predicted phases of these elements, in the same method. Most of those were relaxed by a learned potential and then loosely by DFT, which in a few left the potential's cell as it was.", "The energies of the metals with a U, and of O₂, F₂ and Cl₂, each have a shift that is fitted to measured formation enthalpies.", "The formation energy is relative to bcc Fr (a calculated form, as the solid has never been made), Mo's fitted energy and Cl₂'s fitted energy.", "Our list of phases has no other structure of this formula, so none was compared.", "Nearly all the compounds of Fr from which the hull is built are copies of like elements' compounds, so a missing competing phase is likelier than usual.", "Francium has no stable isotope, so this crystal is radioactive.", "r²SCAN+U+rVV10 can choose the wrong magnetic order, or give one to a crystal that really has none."], "caution": "Some of these results are doubtful; see the notes after them.", "values": {"formation_energy_eV_per_atom": -1.724, "energy_above_hull_meV_per_atom": 0, "band_gap_eV": 1.26, "gap_is_direct": false, "least_direct_gap_eV": 1.36, "density_g_per_cm3": 4.52, "volume_Å3_per_atom": 30.81, "magnetic_order": "ferromagnetic", "kind_of_order_is_decided_in_this_method": false, "net_moment_μB_per_formula_unit": 2.0, "formation_energy_with_spin_orbit_eV_per_atom": -1.724, "band_gap_with_spin_orbit_eV": 1.25, "dimensions_of_bonding": 3, "is_polar": false, "nearest_neighbours_Å": {"Mo–Cl": 2.4, "Fr–Cl": 3.66}, "neighbours": {"Fr": "12 Cl at 3.66 Å [FrCl₁₂ cuboctahedron]", "Mo": "6 Cl at 2.40 Å [MoCl₆ octahedron]", "Cl": "1 Mo at 2.40 Å and 4 Fr at 3.66 Å"}, "lowest_mixture_of_other_formulas": [{"formula": "Fr3Mo2Cl9", "space_group": "P6_3/mmc", "share_of_atoms": 0.622, "formation_energy_eV_per_atom": -1.795, "structure_is_by_analogy": true}, {"formula": "Fr3MoCl7", "space_group": "P4/mbm", "share_of_atoms": 0.244, "formation_energy_eV_per_atom": -1.782, "structure_is_by_analogy": true}, {"formula": "FrCl5", "space_group": "C2/m", "share_of_atoms": 0.133, "formation_energy_eV_per_atom": -0.857, "structure_is_by_analogy": true}], "energy_above_that_mixture_meV_per_atom": -58}, "structure": {"cell": {"a": 10.351}, "sites": [["Fr", "8c", 0.25, 0.25, 0.25], ["Mo", "4a", 0, 0, 0], ["Cl", "24e", 0.2323, 0, 0]], "relaxed_in": "r²SCAN+U+rVV10 (U = 2.7 eV on Mo)", "before_relaxation": {"source": "a guess, made by putting other elements into another crystal's structure, with its cell estimated from like compounds, by learned potentials and a fit to DFT's volumes", "space_group": "Fm-3m", "cell": {"a": 10.406}, "sites": [["Fr", "8c", 0.25, 0.25, 0.25], ["Mo", "4a", 0, 0, 0], ["Cl", "24e", 0.2319, 0, 0]]}}, "notes_on_the_results": {"notes": ["The relaxed crystal is itself among the listed phases, one built by analogy with a form of Cs₂MoCl₆.", "The magnetic order is undecided, since the lowest states are too close to rank with confidence. The spins lie 7.3 Å or more apart and hardly couple, so they would be paramagnetic at all but the lowest temperatures.", "The gap depends on the order: in r²SCAN+U+rVV10 and on the same k-points, another state, with opposed spins and no net moment, has a gap that is 0.11 eV wider.", "Occupations of the d shells' natural orbitals, out of 1 for each spin, with U = 2.7 eV on Mo: Mo, majority 0.99 × 2, 0.43 × 2, 0.29 and minority 0.38 × 2, 0.19, 0.15 × 2.", "The electrons with a U may settle in several states, and this is the lowest that a search found in this cell. The orbitals with a U have less symmetry than the starting structure, and the atoms were free to follow.", "The band gap is indirect, from X to L. Both edges of the gap belong to the majority spin. The least direct gap within one spin lies at L.", "The gap in r²SCAN+U+rVV10 may be too narrow, but a U on Mo or W can also open a gap in a crystal that is really a metal."]}, "run_times": {"relaxation_and_ground_state": ["The learned potential PET-MAD, first guess at the structure, which DFT may not use (9 atoms): 17 s on 4 vCPUs (AMD EPYC).", "r²SCAN+U+rVV10 single point, 9 runs (9 atoms): from 18 s (3×3×3 k-mesh, spin-polarised, light settings) to 55 s (4×4×4 k-mesh, spin-polarised) on 4 vCPUs (Intel Xeon), summing to 5.2 min.", "r²SCAN+U+rVV10 single point, 2 runs (18 atoms, 32 k-points, spin-polarised, light settings): 10 to 26 s each on 16 vCPUs.", "r²SCAN+U+rVV10 search for the lowest filling of the orbitals, 2 runs (9 atoms, 2×2×2 k-mesh, spin-polarised, light settings): 20 s to 2.6 min each on 4 vCPUs (Intel Xeon).", "r²SCAN+U+rVV10 relaxation, 5 runs (spin-polarised): from 24 s (9 atoms, 4×4×4 k-mesh, 4 steps) to 57 s (18 atoms, 108 k-points, 2 steps) on 16 vCPUs, summing to 3.5 min.", "r²SCAN+U+rVV10 single point with band energies, 2 runs (9 atoms, 6×6×6 k-mesh, spin-polarised): 23 s (bands at 19 k-points) and 29 s (bands at 32 k-points) on 16 vCPUs (Intel Xeon).", "r²SCAN+U+rVV10 single point with band energies (9 atoms, 3×3×3 k-mesh, bands at 13 k-points, spin-polarised): 42 s on 4 vCPUs (Intel Xeon).", "r²SCAN+U+rVV10+SOC single point with band energies (9 atoms, 3×3×3 k-mesh, bands at 13 k-points): 1.8 min on 16 vCPUs (Intel Xeon).", "Together these used 2.4 vCPU-hours."]}}